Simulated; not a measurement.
{"material": "amorphous SiO₂/largely crystalline HfO₂ with an oxide layer of 50% La and 50% W, at 10.9×10¹⁴ cations/cm²", "family": "thinner and thicker dipole layers between amorphous silica and largely crystalline hafnia", "design": {"dopant": "W", "codopant": "La", "share": 50, "cations": 12}, "added_cations_1e14_per_cm2": {"La": 5.44, "W": 5.44}, "method": "Learned potentials made this structure. NEP89 quenched the two films, and PET-MAD relaxed them, and then, with every mass set to 25 u, melted the middle of the stack at 5000 K, held it at 3200 K for 4.5 ps, cooled it to 1400 K in 9 ps and then to 100 K, and relaxed it. r²SCAN at 500 eV (PAW, Γ point, dipole correction) then relaxed it for up to 12 steps, towards 0.12 eV/Å. Atoms tagged 0 stayed where the potentials put them, and those tagged 2 moved as one body. The undoped stacks' and crystalline oxides' values were calculated beforehand in the DFT code, with the same PAW files. A threshold shift is the vacuum step of a blank, which is the same stack with a layer of HfO₂, less this stack's. The blank's layer has as many cations as this one. What HSE06 adds to the blank is taken from a blank with eight. No cell was tested for whether bonds still join the silica to the hafnia.", "check_against_measurements": "At this dose the method failed its check. With La, Al and Y, mean shifts from the blank were 0.37 V off, where predicting no shift gives 0.29, though the three came out in the measured order. From the stack with no layer, which wasn't the check's zero, they were 0.20 V off. The measured values were interpolated or scaled from other doses, and the other elements and quantities are unchecked at this one. Measured with La alone, in other stacks: −55 mV for each 10¹⁴/cm² (Suarez-Segovia et al., IEEE Electron Device Letters), and −0.35 V from a cap of unknown dose (Sato et al., VLSI Symposium 2008). No measured shift was compared for W.", "limits": "There is no silicon channel, gate metal or fixed charge, and the layer was put at the interface by hand. The potentials have no explicit long-range electrostatics. PET-MAD's energies favour large dipoles more than r²SCAN's do, so it probably exaggerates differences between layers. The slab's free faces can set its gap. The melt's height is fixed by an assumed volume for each oxide, which the added thickness mostly repeats.", "note": "This is one small glass. Its step scatters from glass to glass by 0.6 to 1.2 V, depending on the layer, so only the mean of many is a prediction. A state's shares are as the DFT code divides it among the atoms, and another division would give other shares.", "zero_of_the_shifts": "The blank only adds HfO₂ to HfO₂, which should shift nothing, yet its vacuum step lies 0.41 ± 0.05 V from that of the stack with no layer, for an unknown cause. So the zero of these shifts is unsure by about that much, and those from the blank were mostly more negative than the measured ones.", "threshold_shift_of_all_cells_V": {"mean": -0.725, "standard_error": 0.071, "cells": 125, "mean_from_the_stack_with_no_layer": -0.318}, "r2SCAN": {"vacuum_step_hafnia_less_silica_eV": -1.255, "slab_gap_eV": 3.038, "highest_filled_state_shares": {"O": 0.95, "Si": 0.0, "Hf": 0.03, "La": 0.01, "W": 0.01}, "lowest_empty_state_shares": {"O": 0.39, "Si": 0.0, "Hf": 0.08, "La": 0.0, "W": 0.53}, "threshold_shift_V": -0.401, "largest_force_left_eV_per_angstrom": 0.206, "dopants": {"La": {"effective_coordination_number": 4.87, "oxygen_bond_angstrom": 2.39, "share_of_its_oxygens_on_Si": 0.13, "share_of_its_oxygens_on_Hf": 0.3}, "W": {"effective_coordination_number": 4.52, "oxygen_bond_angstrom": 1.835, "share_of_its_oxygens_on_Si": 0.03, "share_of_its_oxygens_on_Hf": 0.52}}, "Si_O_Si_bridges": 46, "oxygens_on_one_Si": 4, "O_O_bonds": 0}, "structure_from_the_learned_potentials": {"cell_angstrom": [10.5, 10.5, 32.0], "elements": "O O O O O O O O Si O Si O O O Si O Si O O Si O Si O O Si Si Si O O O Si O O O Si O Si O O O Si O O O O O O O O Si Si Si Si O Si O O O O Si O O Si O Si O Si O O O Si Si Hf O O Hf Hf O O O O Hf O O O O O Hf O Hf O O O O Hf O O Hf O Hf O Hf O O O O O O Hf O O O O Hf Hf Hf O Hf O O Hf O O O Hf O Hf O O O Hf Hf O O Hf O Hf O O O Hf O Hf O O La O W O O O O La O O O O O O O La O W O O O O La W O O O O W W O O O O La O W La", "tags": "001010101101101100101000000111100101010101101000101000101111001110101011212122221212212111121121211212122211222212112122112122122122112111121211111111111111111111111111111111111111111", "positions_angstrom": [[5.346, 7.885, 5.527], [6.791, 5.822, 5.928], [6.458, 0.158, 13.072], [0.037, 2.566, 6.743], [6.428, 7.712, 9.825], [3.437, 4.273, 8.162], [8.644, 6.882, 10.674], [1.665, 0.792, 5.775], [2.191, 0.759, 12.525], [6.967, 0.582, 10.487], [1.586, 2.216, 6.537], [7.214, 4.993, 9.858], [2.913, 10.116, 11.622], [2.336, 8.826, 7.273], [8.209, 0.382, 9.456], [1.709, 3.455, 9.928], [7.77, 0.373, 6.376], [4.191, 5.452, 5.903], [6.399, 6.239, 12.04], [1.474, 7.513, 7.75], [5.776, 2.387, 11.938], [8.383, 5.905, 6.197], [7.542, 0.557, 7.971], [5.347, 9.317, 7.723], [9.937, 8.491, 5.987], [5.214, 8.133, 8.838], [2.143, 9.734, 5.912], [1.101, 5.645, 11.409], [3.104, 2.073, 12.326], [4.023, 8.601, 9.808], [9.847, 1.798, 11.515], [5.153, 6.782, 7.922], [8.458, 3.424, 8.062], [4.04, 4.294, 11.372], [2.932, 2.97, 8.977], [0.613, 0.911, 12.072], [5.375, 6.476, 6.325], [8.098, 8.908, 12.156], [8.534, 5.994, 7.822], [2.751, 7.531, 11.769], [9.028, 3.075, 6.564], [10.313, 3.334, 11.684], [9.984, 4.814, 9.584], [8.937, 9.77, 6.076], [0.165, 8.227, 11.387], [9.098, 7.178, 5.45], [3.725, 9.862, 5.471], [1.899, 6.135, 6.97], [9.42, 1.39, 9.976], [8.52, 4.809, 8.932], [9.085, 8.399, 10.945], [2.922, 4.879, 6.731], [5.168, 9.394, 6.095], [10.449, 7.977, 7.441], [6.597, 9.054, 12.878], [0.84, 8.941, 5.208], [8.882, 9.406, 9.695], [5.288, 4.072, 14.702], [5.142, 8.635, 12.224], [0.561, 4.313, 10.647], [6.382, 10.398, 5.662], [2.355, 1.893, 7.923], [3.76, 8.783, 11.384], [4.06, 2.208, 9.848], [6.924, 1.254, 11.975], [8.192, 1.866, 5.867], [4.276, 2.73, 11.382], [2.261, 3.598, 5.939], [1.593, 7.268, 9.351], [8.988, 4.465, 5.712], [1.354, 7.176, 10.946], [7.074, 6.431, 10.63], [3.921, 2.427, 26.367], [1.545, 7.639, 23.106], [2.632, 4.18, 26.737], [5.644, 7.899, 21.332], [1.256, 4.179, 25.267], [0.134, 9.429, 24.971], [7.913, 5.922, 24.776], [7.908, 9.424, 24.776], [4.046, 0.653, 22.866], [3.918, 9.427, 26.368], [1.551, 4.01, 23.006], [5.387, 5.928, 24.969], [5.072, 7.677, 26.788], [6.779, 0.804, 23.086], [2.66, 9.427, 24.784], [5.47, 0.749, 21.414], [5.868, 5.915, 22.064], [4.271, 5.71, 18.892], [9.256, 7.629, 22.956], [7.878, 7.676, 26.729], [9.288, 0.791, 22.908], [1.528, 9.315, 21.113], [1.255, 7.68, 25.269], [9.51, 9.518, 21.225], [2.627, 0.677, 26.739], [2.941, 9.358, 22.579], [7.701, 7.038, 20.872], [3.924, 5.927, 26.365], [5.42, 7.429, 19.386], [6.507, 4.179, 25.262], [9.126, 4.486, 22.357], [10.318, 7.68, 26.792], [5.074, 4.178, 26.79], [2.63, 7.68, 26.74], [6.767, 9.655, 21.172], [4.093, 4.168, 23.056], [9.166, 9.427, 26.36], [2.663, 5.931, 24.784], [0.136, 2.429, 24.971], [5.382, 9.429, 24.972], [3.752, 5.268, 20.88], [9.168, 2.428, 26.361], [0.129, 7.826, 21.493], [6.234, 2.95, 18.717], [5.07, 0.678, 26.792], [2.831, 2.363, 22.668], [7.876, 0.68, 26.725], [10.316, 0.678, 26.789], [0.295, 0.601, 21.454], [3.941, 7.567, 22.49], [7.879, 4.18, 26.738], [6.776, 2.572, 21.122], [6.499, 0.679, 25.26], [7.91, 2.436, 24.777], [8.12, 9.522, 22.691], [0.139, 5.93, 24.976], [10.321, 4.177, 26.791], [1.481, 0.632, 23.154], [1.253, 0.679, 25.267], [9.168, 5.926, 26.363], [2.836, 10.156, 17.928], [6.04, 4.637, 19.93], [6.502, 7.679, 25.259], [6.732, 3.998, 23.127], [2.684, 5.806, 22.609], [0.91, 5.829, 21.366], [7.916, 9.65, 18.742], [2.662, 2.425, 24.785], [7.903, 6.122, 22.644], [5.384, 2.429, 24.971], [8.237, 2.506, 22.638], [9.279, 4.818, 19.63], [9.636, 7.637, 16.931], [1.204, 8.285, 18.181], [0.068, 0.434, 19.154], [6.686, 3.679, 15.781], [8.462, 1.647, 12.358], [4.296, 9.989, 15.878], [2.274, 0.322, 14.075], [6.858, 8.382, 16.783], [8.117, 6.78, 18.63], [9.178, 0.381, 16.568], [7.149, 5.818, 15.257], [2.696, 6.671, 18.397], [5.266, 6.274, 17.115], [6.9, 8.341, 14.279], [1.238, 3.765, 19.636], [1.191, 9.357, 15.988], [5.169, 9.564, 18.174], [5.312, 1.121, 19.261], [6.013, 7.117, 15.713], [1.979, 1.65, 20.956], [6.723, 7.919, 23.179], [8.13, 1.998, 18.761], [7.995, 3.066, 14.877], [2.787, 2.034, 18.83], [2.597, 0.04, 15.947], [9.877, 2.49, 21.177], [7.187, 4.389, 17.485], [2.312, 1.717, 16.449], [6.078, 2.234, 16.741], [10.474, 4.278, 20.752], [5.431, 4.15, 21.682], [4.305, 3.723, 18.33], [4.52, 7.257, 14.756], [4.317, 2.632, 21.163], [4.31, 9.555, 20.926], [9.135, 8.88, 15.37], [10.192, 7.43, 19.604], [8.959, 0.497, 18.327], [4.521, 5.606, 13.034]]}, "structure_after_r2SCAN": {"cell_angstrom": [10.5, 10.5, 32.0], "elements": "O O O O O O O O Si O Si O O O Si O Si O O Si O Si O O Si Si Si O O O Si O O O Si O Si O O O Si O O O O O O O O Si Si Si Si O Si O O O O Si O O Si O Si O Si O O O Si Si Hf O O Hf Hf O O O O Hf O O O O O Hf O Hf O O O O Hf O O Hf O Hf O Hf O O O O O O Hf O O O O Hf Hf Hf O Hf O O Hf O O O Hf O Hf O O O Hf Hf O O Hf O Hf O O O Hf O Hf O O La O W O O O O La O O O O O O O La O W O O O O La W O O O O W W O O O O La O W La", "tags": "001010101101101100101000000111100101010101101000101000101111001110101011212122221212212111121121211212122211222212112122112122122122112111121211111111111111111111111111111111111111111", "positions_angstrom": [[5.346, 7.885, 5.527], [6.791, 5.822, 5.928], [6.477, 0.205, 13.109], [0.037, 2.566, 6.743], [6.414, 7.702, 9.829], [3.437, 4.273, 8.162], [8.627, 6.907, 10.716], [1.665, 0.792, 5.775], [2.096, 0.853, 12.555], [6.916, 0.626, 10.507], [1.586, 2.216, 6.537], [7.23, 4.999, 9.881], [2.874, 10.148, 11.776], [2.336, 8.826, 7.273], [8.161, 0.406, 9.478], [1.704, 3.476, 9.92], [7.77, 0.373, 6.376], [4.191, 5.452, 5.903], [6.388, 6.279, 12.075], [1.474, 7.513, 7.75], [5.731, 2.427, 11.997], [8.383, 5.905, 6.197], [7.542, 0.557, 7.971], [5.347, 9.317, 7.723], [9.937, 8.491, 5.987], [5.214, 8.133, 8.838], [2.143, 9.734, 5.912], [1.078, 5.676, 11.405], [3.041, 2.134, 12.336], [4.025, 8.678, 9.798], [9.799, 1.856, 11.483], [5.153, 6.782, 7.922], [8.458, 3.424, 8.062], [4.032, 4.396, 11.536], [2.932, 2.97, 8.977], [0.564, 0.945, 11.964], [5.375, 6.476, 6.325], [8.055, 8.896, 12.243], [8.534, 5.994, 7.822], [2.735, 7.574, 11.734], [9.028, 3.075, 6.564], [10.28, 3.383, 11.668], [9.994, 4.841, 9.555], [8.937, 9.77, 6.076], [0.15, 8.257, 11.378], [9.098, 7.178, 5.45], [3.725, 9.862, 5.471], [1.899, 6.135, 6.97], [9.341, 1.455, 9.957], [8.52, 4.809, 8.932], [9.054, 8.42, 11.014], [2.922, 4.879, 6.731], [5.168, 9.394, 6.095], [10.449, 7.977, 7.441], [6.535, 9.087, 12.893], [0.84, 8.941, 5.208], [8.827, 9.442, 9.775], [4.487, 4.179, 14.86], [5.125, 8.702, 12.164], [0.558, 4.344, 10.634], [6.382, 10.398, 5.662], [2.355, 1.893, 7.923], [3.717, 8.85, 11.375], [4.063, 2.31, 9.911], [6.886, 1.311, 11.99], [8.192, 1.866, 5.867], [4.235, 2.83, 11.46], [2.261, 3.598, 5.939], [1.592, 7.277, 9.346], [8.988, 4.465, 5.712], [1.331, 7.205, 10.94], [7.065, 6.434, 10.661], [2.971, 3.263, 26.62], [0.616, 8.488, 23.38], [1.682, 5.016, 26.99], [4.719, 8.691, 21.559], [0.306, 5.015, 25.52], [-0.816, 10.265, 25.224], [6.963, 6.758, 25.03], [6.958, 10.26, 25.029], [3.105, 1.479, 23.157], [2.968, 10.263, 26.621], [0.571, 4.807, 23.17], [4.437, 6.764, 25.222], [4.122, 8.513, 27.041], [5.845, 1.618, 23.338], [1.71, 10.263, 25.038], [4.523, 1.529, 21.694], [4.977, 6.738, 22.34], [3.394, 6.444, 19.082], [8.333, 8.47, 23.203], [6.928, 8.512, 26.982], [8.353, 1.612, 23.175], [0.625, 10.144, 21.391], [0.305, 8.516, 25.522], [8.588, 10.366, 21.471], [1.677, 1.513, 26.992], [2.022, 10.171, 22.862], [6.795, 7.857, 21.111], [2.974, 6.763, 26.618], [4.481, 8.215, 19.591], [5.557, 5.015, 25.515], [8.19, 5.312, 22.628], [9.368, 8.516, 27.045], [4.124, 5.014, 27.043], [1.68, 8.516, 26.994], [5.848, 10.459, 21.392], [3.134, 5.033, 23.315], [8.216, 10.263, 26.613], [1.713, 6.767, 25.037], [-0.814, 3.266, 25.224], [4.432, 10.266, 25.225], [2.874, 6.106, 21.12], [8.218, 3.264, 26.614], [-0.773, 8.687, 21.752], [5.343, 3.652, 19.077], [4.12, 1.515, 27.045], [1.899, 3.182, 22.913], [6.926, 1.516, 26.978], [9.366, 1.514, 27.042], [-0.611, 1.434, 21.714], [3.015, 8.358, 22.758], [6.929, 5.017, 26.991], [5.883, 3.36, 21.34], [5.549, 1.515, 25.513], [6.96, 3.272, 25.03], [7.184, 10.357, 22.935], [-0.811, 6.766, 25.229], [9.371, 5.013, 27.044], [0.542, 1.482, 23.412], [0.303, 1.515, 25.52], [8.218, 6.762, 26.616], [2.103, 10.829, 18.086], [5.123, 5.421, 20.191], [5.552, 8.515, 25.512], [5.771, 4.772, 23.376], [1.782, 6.653, 22.849], [0.028, 6.701, 21.62], [7.079, 10.353, 18.914], [1.712, 3.261, 25.038], [7.007, 6.964, 22.9], [4.434, 3.266, 25.225], [7.322, 3.325, 22.884], [8.465, 5.652, 19.935], [8.905, 8.394, 17.186], [0.428, 8.999, 18.376], [-0.746, 1.216, 19.394], [5.803, 4.056, 16.085], [8.428, 1.714, 12.368], [3.655, 10.429, 16.122], [1.943, 0.632, 14.154], [6.109, 8.951, 16.844], [7.359, 7.614, 18.894], [8.413, 1.172, 16.844], [6.052, 6.131, 15.402], [1.736, 7.245, 18.628], [4.25, 7.043, 17.21], [6.615, 8.46, 14.367], [0.388, 4.54, 19.962], [0.467, 10.06, 16.118], [4.485, 10.335, 18.331], [4.333, 1.87, 19.578], [5.213, 7.661, 15.827], [1.111, 2.416, 21.182], [5.788, 8.76, 23.42], [7.274, 2.709, 19.052], [7.221, 3.497, 15.313], [1.898, 2.699, 18.998], [1.977, 0.601, 16.059], [8.981, 3.307, 21.46], [6.168, 4.985, 17.721], [1.741, 2.303, 16.453], [5.237, 2.664, 17.154], [9.65, 5.087, 21.074], [4.501, 4.983, 21.94], [3.415, 4.417, 18.608], [3.962, 7.844, 14.603], [3.424, 3.446, 21.473], [3.39, 10.334, 21.265], [8.402, 9.627, 15.584], [9.349, 8.31, 19.852], [8.134, 1.235, 18.586], [4.468, 5.817, 13.136]]}, "run_times": ["melt and quench of 2 cells with the learned potential PET-MAD, 64 runs (183 atoms): 2,870 to 6,989 s each on 4 vCPUs (AMD EPYC, Intel Xeon).", "r²SCAN relaxation, 127 runs (183 atoms): 169 to 1,057 s each on 16 vCPUs (AMD EPYC, Intel Xeon).", "HSE06 single point, 3 runs (183 atoms): 567 to 1,254 s each on 16 vCPUs (AMD EPYC, Intel Xeon)."]}